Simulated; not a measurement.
{"formula": "Ba4Sb3", "space_group": "I-43d", "property": "optical response and colour of a metal", "method": {"name": "r²SCAN+rVV10", "program": "dft", "known_error": "In our tests on 21 metals, its reflectance near 633 nm missed the measured one by 4 percentage points in the median, but by 19 to 28 in copper, TiN and AuAl₂, and in an earlier test by 38 in VN."}, "notes": ["The spectrum is that of independent particles, without local fields or spin–orbit coupling. The free electrons' damping isn't calculated, but taken as 0.1 eV. The transitions between bands are smeared by 0.1 eV, and their lifetimes, which would smooth peaks and dips, are left out.", "A reflectance is a flat surface's at normal incidence, and the colour is that of its mirror reflection in daylight. They and ε are means over polarisations. The film is free-standing and has that mean ε, and the sunlight is AM1.5G. The sphere is far smaller than the wavelength, and a value for a range is a mean over photon energy.", "The lowest plasmon is taken as the first energy at which ε₁ rises through zero with an ε₂ under 2, or under 5 if that zero is sharp. The strongest peak of energy loss can lie far higher. Over 8 eV ε₁ often grazes zero, so the plasmon can be many eV wide, and another zero could have counted. Its energy hasn't been tested against measurement."], "caution": "The crystal's structure or ground state is in some doubt; see the notes after the results.", "structure": {"cell": {"a": 10.444}, "sites": [["Ba", "16c", 0.0736, 0.0736, 0.0736], ["Sb", "12a", 0.375, 0, 0.25]], "relaxed_in": "r²SCAN+rVV10", "starting_structure": "a calculated one, made by putting other elements into a structure from the Materials Project or the Crystallography Open Database and relaxing it with the learned potential PET-OMat"}, "values": {"unscreened_plasma_energy_of_free_electrons_eV": 1.48, "lowest_plasmon_eV": 9.85, "interband_onset_eV": null, "reflectance_percent": {"450 nm": 31, "550 nm": 34, "633 nm": 34, "650 nm": 32}, "permittivity_at_633_nm": {"ε1": 13, "ε2": 4.8}, "interband_ε2": {"0.5 eV": 17, "0.75 eV": 12, "1 eV": 4.5, "1.25 eV": 1.2, "1.5 eV": 0.45, "2 eV": 6.5, "3 eV": 6.2, "5 eV": 8.0}, "colour_CIELAB": {"L*": 65, "a*": 0, "b*": 5, "C*": 5}, "sunlight_absorbed_by_an_opaque_piece_percent": 70, "daylight_through_a_10_nm_film_percent": 43, "absorption_of_a_small_sphere_in_water_um2_per_um3": {"400 to 700 nm": 12, "700 to 1350 nm": 6.6}, "mean_interband_ε2_from_800_to_2500_nm": 6.1}, "ground_state": {"method": "r²SCAN+rVV10", "program": "dft", "energy_above_hull_meV_per_atom": 31, "magnetic_order": "none"}, "notes_on_the_results": {"notes": ["The mean ε₁ first rises through zero at 1.10 eV, but with an ε₂ of 3.4 that is too damped to count as a plasmon. With such a loss a zero counts only if its width is under a fifth of its energy, and this one's width is 0.65 eV. The lowest zero that is sharp, or has little loss, is the plasmon at 9.85 eV.", "Up to 8 eV, the mean ε₂ of the transitions between bands has local peaks of 9.2 at 2.2 eV and 11 at 4.2 eV. It is already over 1 at 0.3 eV, the lowest energy that is looked at, so no onset is given. But it falls under 1 higher up. Counting only energies below 5 eV, it stays there longest from 1.29 eV, and that stretch ends at 1.81 eV. A clear window, in which it stays under 1 just above the plasmon, is looked for only where the plasmon lies under 5 eV.", "Between 0.5 and 5 eV, a small sphere of it in water absorbs with its most prominent peak at 0.99 eV, where its cross-section for each volume is 18 μm² per μm³ and ε is −1.3 + 4.8i. By 5 eV that cross-section has risen further, to 59. The sphere's plasmon needs ε₁ near −3.5 and a small ε₂.", "The remaining notes are on the crystal's structure and ground state.", "Spin–orbit coupling takes the ground state's density of states at the Fermi level from 1.10 to 0.75 per eV per atom. So large a change may come from a sharp peak, and is then unreliable."]}, "run_times": {"this_property": ["r²SCAN+rVV10 single point with independent-particle optics (14 atoms, 5×5×5 k-mesh, 274 bands, k·p interpolation between the k-points): 2.3 min on 4 vCPUs (AMD EPYC)."]}}